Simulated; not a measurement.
{"step": "CH2N* → HCN* + H*", "face": "Mo(321)", "about": "Part of a network of reactions for the thermal atomic layer deposition of Mo on itself. The slab was cut from the crystal at rev-vdW-DF2's lattice (a = 3.149 Å), and is 8.2 Å thick, with its lowest 45% of atoms held. It has narrow (110) terraces, between close-packed steps. In rev-vdW-DF2's tests of this slab with Cl, CO and an adatom, a finer k-mesh than the energies' moved an energy of adsorption by up to 0.02 eV (0.9%), a wider cell (where the site was the same) by 0.010 eV (0.5%), and more held layers by 0.007 eV (0.4%), where the percentages are of those energies' mean size.", "method": "Plane-wave PAW DFT in our DFT code. rev-vdW-DF2 made the structures and vibrations, from starts that learned potentials proposed, and r²SCAN+rVV10, optB88-vdW and RPBE are single points on those structures. optB88-vdW is close kin to rev-vdW-DF2, so their agreement shows little, and RPBE has no dispersion, so it binds large fragments too weakly. A star marks what is adsorbed. Each fragment is alone in its cell on a clean face, where a film that grows is crowded and rough. Energies are electronic, with no zero-point energy unless they say so. The slab is Mo66, with its lowest 30 atoms held, in a cell of 1.11 nm² by 25 Å, with a dipole correction. Its k-mesh is 2×2 shifted for structures and 3×3 for energies, which are extrapolated from a Gaussian smearing of 0.2 eV. Each energy had a search for lower electronic states. rev-vdW-DF2's also tested for a magnet, and the other methods have spin only where it found one. Wavenumbers are with the slab held still, so by the reduced mass the stretch of a bond to one of its atoms is too low, by up to about half where that atom is much the lighter. Reactants and products are each at their lowest found, and apart, from runs that aren't among those timed here. Atoms count as bonded within 1.22 times the sum of their covalent radii plus 0.1 Å, and hollows of different stacking aren't told apart.", "search": "The learned potential PET-MAD began 18 scans and 40 guesses with the bonds half made, and refined the lowest, which it also tried at 24 other places. Another learned potential climbed from 32 copies of the lowest tops. DFT tried 3 of the lowest paths, and a lower one may exist. Moves between sites and conformers are taken to be faster than the step. One calculator jumped between all these structures, which is the likely cause of any warning on its trajectory's energy.", "known_errors": ["Against 15 barriers of small molecules on Ru, Rh, Ir and NiAl, derived from measurements (three are those of functionals that match molecular beams, one of them RPBE), the mean absolute error was 0.41 eV (46% of the mean size) in rev-vdW-DF2, 0.50 (55%) in r²SCAN+rVV10, 0.35 (39%) in optB88-vdW and 0.16 (18%) in RPBE. On average rev-vdW-DF2 put the 7 from the gas 0.56 eV (77%) too low, the 5 splittings on the surface 0.29 eV (31%) too low and the 3 recombinations 0.28 eV (22%) too high. In rev-vdW-DF2, 29 differences between them of over 0.2 eV (0.87 on average) were 58% off, and 86% had the right sign. So rev-vdW-DF2 missed our pass mark (0.2 eV and 25%, with differences under 50% off and 85% right in sign). RPBE met it. Trends between faces are barely tested. No measured case had a halogen, a precursor or a large ligand, or was on Mo or a silicide.", "A random 162 steps were searched again on PET-MAD alone, about three times as hard and from another seed. In rev-vdW-DF2 its top was over 0.1 eV lower (about 14% of a typical barrier) in 24, and that much higher in 11. Only 10 of the lower ones were converged saddles that lead to the products, and those were at most 0.5 eV lower.", "As a test of the program alone, VASP made r²SCAN+rVV10 single points on the same structures for 1099 steps of smaller fragments without spin. Its barriers differed from our DFT code's by a mean 0.004 eV (0.6% of their mean size), and by at most 0.03."], "outcome": "The top is a saddle that was converged on DFT's forces, with a negative curvature along its mode. DFT relaxations from its two sides gave the structures before and after it. Those could stop at 0.05 eV/Å, so either may be a shelf and no true minimum.", "top_above_the_reactants_eV": {"rev-vdW-DF2": 0.65, "r²SCAN+rVV10": 0.7, "optB88-vdW": 0.72, "RPBE": 0.71, "range": "0.07 eV, 10% of their mean size (0.07 eV without RPBE)"}, "reaction_energy_eV": {"rev-vdW-DF2": -0.39, "r²SCAN+rVV10": -0.5, "optB88-vdW": -0.4, "RPBE": -0.55, "range": "0.16 eV, 35% of their mean size (0.11 eV without RPBE)", "signs": "agree"}, "rates": {"about": "By transition-state theory, at kT/h over the highest in free energy of the top and the two sides, with no tunnelling, diffusion or count of equivalent paths. Where two fragments meet, a constant is per site, and is to be multiplied by both coverages. The adsorbate's atoms vibrate harmonically on a rigid slab, with imaginary modes and those under 50 cm⁻¹ raised to that, which understates the entropy of what is loosely bound.", "°C": [200, 300, 400], "forward": {"rev-vdW-DF2_zero_point_change_to_the_top_eV": -0.17, "rev-vdW-DF2_prefactor_over_the_top_at_300_°C_per_s": "1.1e+13", "log10_rate_constant_per_s": {"rev-vdW-DF2": [7.8, 8.8, 9.5], "r²SCAN+rVV10": [7.2, 8.3, 9.1], "optB88-vdW": [7.1, 8.2, 9.0], "RPBE": [7.2, 8.3, 9.1], "range": [0.7, 0.6, 0.5], "range_without_RPBE": [0.7, 0.6, 0.5]}}, "backward": {"rev-vdW-DF2_zero_point_change_to_the_top_eV": -0.06, "rev-vdW-DF2_prefactor_over_the_top_at_300_°C_per_s": "8.1e+12", "log10_rate_constant_per_s": {"rev-vdW-DF2": [2.4, 4.3, 5.6], "r²SCAN+rVV10": [0.7, 2.9, 4.4], "optB88-vdW": [1.6, 3.6, 5.0], "RPBE": [0.2, 2.4, 4.0], "range": [2.2, 1.9, 1.6], "range_without_RPBE": [1.7, 1.4, 1.2]}}}, "in_rev-vdW-DF2": {"apart": {"CH2N*": "C to 3 Mo; N to 3 Mo", "HCN*": "C to 3 Mo; N to 3 Mo", "H*": "H to 2 Mo"}, "along_the_path": {"before": {"eV_against_the_top_on_the_structures_mesh": -0.66, "parting_C1–H2_Å": 1.13, "bonded": "C to 3 Mo; N to 3 Mo"}, "top": {"eV_against_the_top_on_the_structures_mesh": 0.0, "parting_C1–H2_Å": 1.57, "bonded": "C to 3 Mo; H to 1 Mo; N to 3 Mo"}, "after": {"eV_against_the_top_on_the_structures_mesh": -0.78, "parting_C1–H2_Å": 2.79, "bonded": "C to 3 Mo; H to 3 Mo; H to 1 Mo; N to 3 Mo"}}, "at_the_top": {"bonds_to_the_slab_Å": {"C1–Mo(s)": [2.24, 2.29, 2.41], "H2–Mo(s)": [1.82], "N4–Mo(s)": [2.08, 2.13, 2.15]}, "own_bonds_Å": {"C1–H3": 1.12, "C1–N4": 1.41}, "bader_charge_e": -1.46, "bader_charges_e": {"C1": -0.14, "H2": -0.16, "H3": 0.04, "N4": -1.2}, "work_function_eV": {"clean": 4.45, "with_it": 4.41}, "d_band_centre_of_the_bonded_atoms_when_clean_eV": -0.19, "largest_move_of_a_slab_atom_Å": 0.16, "wavenumbers_cm-1": "1082i 280 354 406 424 448 622 674 947 1094 1588 2710", "structure_Å": "C1 0.00 0.00 0.53; H2 1.20 -1.01 0.52; H3 -0.15 0.80 1.31; N4 -0.98 -1.01 0.57; Mo(s) -0.93 -0.37 -1.48; Mo(s) 1.95 0.16 -0.66; Mo(s) 0.02 2.08 -0.70; Mo(s) -3.05 -1.08 0.07; Mo(s) -0.86 -2.99 -0.02"}}, "run_times": ["a search for a fragment's poses with the learned potential PET-MAD (70 atoms): 124 s on 16 vCPUs (AMD EPYC).", "a search for a step's saddles with the learned potential PET-MAD (70 atoms): 240 s on 16 vCPUs (AMD EPYC).", "rev-vdW-DF2 search for a saddle and its ends in our DFT code, with the learned potential PET-MAD choosing the steps (70 atoms): 791 s on 16 vCPUs (Intel Xeon).", "rev-vdW-DF2 relaxation of a slab in our DFT code (66 atoms): 29 s on 16 vCPUs (AMD EPYC).", "rev-vdW-DF2 single point on a slab in our DFT code, with a search for lower electronic states, 3 runs (66 to 70 atoms): 16 to 466 s each on 16 vCPUs (AMD EPYC, Intel Xeon).", "r²SCAN+rVV10 single point on a slab in our DFT code, with a search for lower electronic states, 2 runs (66 to 70 atoms): 117 to 167 s each on 16 vCPUs (AMD EPYC).", "optB88-vdW single point on a slab in our DFT code, with a search for lower electronic states, 2 runs (66 to 70 atoms): 36 to 80 s each on 16 vCPUs (AMD EPYC).", "RPBE single point on a slab in our DFT code, with a search for lower electronic states, 2 runs (66 to 70 atoms): 34 to 74 s each on 16 vCPUs (AMD EPYC, Intel Xeon).", "searches for saddles and their ends with a learned potential, and not DFT (70 atoms): 21 s on one shared H100.", "rev-vdW-DF2 force constants of an adsorbate by finite differences in our DFT code (70 atoms): 1,389 s on 16 vCPUs (Intel Xeon)."]}